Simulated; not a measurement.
{"formula": "K2Na2TeS", "space_group": "P4mm", "property": "spin–orbit splittings at the band edges", "method": {"name": "r²SCAN with spin–orbit coupling", "program": "dft", "known_error": "In our tests on 11 semiconductors with no atom heavier than tellurium, r²SCAN's split-off energies were typically 5% under the measured ones (in Carrier and Wei, arXiv:cond-mat/0403409), while its gaps are usually too narrow, and its spin splittings have had only one test against measurement (Sakano et al., arXiv:1205.3005)."}, "notes": ["The bands, and so the gap, were made self-consistent with spin–orbit coupling, with no atom moved.", "The remaining notes are on the crystal's structure and ground state.", "The gap in r²SCAN+rVV10 is typically 20 to 30% too narrow, by our tests.", "With spin–orbit coupling a gap in r²SCAN+rVV10 is usually too narrow, so it needn't be nearer the real one than the gap without."], "structure": {"cell": {"a": 4.772, "c": 7.825}, "sites": [["K", "1a", 0, 0, 0], ["K", "1b", 0.5, 0.5, 0.2908], ["Na", "2c", 0.5, 0, 0.681], ["Te", "1a", 0, 0, 0.4362], ["S", "1b", 0.5, 0.5, 0.8785]], "relaxed_in": "r²SCAN+rVV10", "starting_structure": "a calculated one from the Open Quantum Materials Database"}, "values": {"r²SCAN_gap_without_the_coupling_eV": 2.59, "r²SCAN_gap_with_the_coupling_eV": 2.37, "valence_top_at": "Γ", "conduction_bottom_at": "Γ", "valence_spin_splitting_meV": 0, "valence_spin_splitting_coefficient_α_eV_Å": "under 0.05", "conduction_spin_splitting_meV": 0, "conduction_spin_splitting_coefficient_α_eV_Å": "under 0.05"}, "ground_state": {"method": "r²SCAN+rVV10", "program": "dft", "energy_above_hull_meV_per_atom": 36, "magnetic_order": "none"}, "notes_on_the_results": {"notes": ["Without the coupling, neither edge is a threefold level that lies clear of the other bands, so no split-off energy is given.", "Spins at the valence edge: the band's two branches lie within 1 meV of each other. Near Γ they have no splitting that is linear in k, or one with a coefficient under 0.05 eV Å.", "Spins at the conduction edge: the band's two branches lie within 1 meV of each other. Near Γ they have no splitting that is linear in k, or one with a coefficient under 0.05 eV Å. The fit gives about 0.037, which is too small to be resolved here."]}, "run_times": {"this_property": ["r²SCAN single point, 2 runs (6 atoms): 8 s (75 k-points) and 12 s (216 k-points) on 4 vCPUs (Intel Xeon).", "r²SCAN single point with band energies, 3 runs (6 atoms, 75 k-points): from 8 s (bands at 58 k-points) to 9 s (bands at 5 k-points) on 4 vCPUs (Intel Xeon), summing to 25 s.", "r²SCAN+SOC single point with band energies (6 atoms, 75 k-points, with a search for the band edges over many further k-points): 20 s on 16 vCPUs (Intel Xeon).", "Together these used 8.3 vCPU-minutes."]}}